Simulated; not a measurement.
{"formula": "Ru3AlSi2", "space_group": "P4/mmm", "property": "Mössbauer parameters", "of": {"nucleus": "99Ru"}, "method": {"name": "r²SCAN", "program": "dft", "known_error": "In our tests its isomer shifts missed 11 measured ones by 0.06 mm/s on average, of a range of 1.9."}, "notes": ["The parameters are for atoms at rest. Velocities are for the γ ray of 89.4 keV. The coupling is eQVzz, for the excited level's tabulated quadrupole moment Q of +231 mb (Stone, IAEA, INDC(NDS)-0833, 2021). A site's number counts its element's sites in the structure's order.", "The isomer shift is against Ru metal, from the density at the nucleus by a straight line that is fitted to the measured shifts of 11 sites. Four of those are complex ions, which we calculated in salts of our own choice. We haven't compared this nucleus's calculated couplings with measured ones."], "values": {"sites": {"Ru1": {"isomer_shift_mm_per_s": -0.46, "quadrupole_coupling_mm_per_s": -0.21, "Vzz_1e21_V_per_m2": -2.75, "asymmetry": 0, "Vzz_axis": "along c (towards a neighbouring Ru)"}, "Ru2": {"isomer_shift_mm_per_s": -0.41, "quadrupole_coupling_mm_per_s": 0.12, "Vzz_1e21_V_per_m2": 1.53, "asymmetry": 0, "Vzz_axis": "along c"}}, "mean_isomer_shift_mm_per_s": -0.43}, "structure": {"cell": {"a": 2.925, "c": 8.829}, "sites": [["Ru", "1a", 0, 0, 0], ["Ru", "2g", 0, 0, 0.323], ["Al", "1d", 0.5, 0.5, 0.5], ["Si", "2h", 0.5, 0.5, 0.1697]], "relaxed_in": "r²SCAN", "starting_structure": "a calculated one from the Open Quantum Materials Database"}, "ground_state": {"method": "r²SCAN", "program": "dft", "energy_above_hull_meV_per_atom": 2, "magnetic_order": "none"}, "notes_on_the_results": {"notes": ["By Löwdin's projections, Ru1's d orbitals hold 7.58 electrons, and dxy + dx²−y² − (dxz + dyz)/2 − dz² is 0.00, with z along the axis of Vzz; Ru2's d orbitals hold 7.64 electrons, and dxy + dx²−y² − (dxz + dyz)/2 − dz² is −0.02, with z along the axis of Vzz. These counts move charge from anions to cations, so they compare only between sites with like neighbours, and to about 0.03 electron. A positive imbalance makes Vzz more positive, but uneven p orbitals, which aren't counted, often outweigh it."]}, "run_times": {"this_property": ["r²SCAN single point with electric field gradients (6 atoms, 5,292 k-points): 7 s on 16 vCPUs (AMD EPYC).", "r²SCAN single point with electric field gradients (6 atoms, 2,250 k-points): 20 s on 4 vCPUs (AMD EPYC).", "r²SCAN single point (6 atoms, 1,152 k-points): 12 s on 4 vCPUs (AMD EPYC).", "Together these used 4.0 vCPU-minutes."]}}